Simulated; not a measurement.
{"formula": "CsHg2AlSe4", "space_group": "I222", "property": "effective masses", "method": {"name": "r²SCAN+rVV10 without spin–orbit coupling or phonons, as the bare bands' conductivity masses, averaged over each edge's carriers at 300 K", "program": "The DFT code and BoltzTraP2 26.3.1", "known_error": "In our tests against HSE06 with spin–orbit coupling, r²SCAN's mean masses were 8% off for the electrons of 12 semiconductors and 13% off for the holes of nine, which were mostly too light."}, "notes": ["A carrier's mass is the harmonic mean over directions.", "The distance to the next band is the least at one k-point, among the states within 0.1 eV of the edge.", "Coordinates of k are in the reciprocal axes of the conventional cell.", "The remaining notes are on the crystal's structure and ground state.", "The gap in r²SCAN+rVV10 is typically 20 to 30% too narrow, by our tests."], "values": {"electron_mass_mₑ": 0.27, "electron_masses_by_direction_mₑ": {"along a": 0.19, "along b": 0.3, "along c": 0.42}, "electron_density_of_states_mass_mₑ": 0.28, "effective_density_of_conduction_states_at_300_K_per_cm3": 3.7e+18, "conduction_bottom_at": "Γ", "distance_to_the_next_conduction_band_eV": 2.35, "hole_mass_mₑ": 2.2, "hole_masses_by_direction_mₑ": {"along b": 1.4, "along a": 2.4, "along c": 4.4}, "hole_density_of_states_mass_mₑ": 2.2, "effective_density_of_valence_states_at_300_K_per_cm3": 8e+19, "valence_top_at": "zone-boundary point k = (0, 0, 1)", "distance_to_the_next_valence_band_eV": 0.06}, "structure": {"cell": {"a": 6.664, "b": 8.314, "c": 9.054}, "sites": [["Cs", "2a", 0, 0, 0], ["Hg", "4j", 0, 0.5, 0.1734], ["Al", "2c", 0, 0, 0.5], ["Se", "8k", 0.1998, 0.1752, 0.3483]], "relaxed_in": "r²SCAN+rVV10", "starting_structure": "a calculated one from the Alexandria database"}, "ground_state": {"method": "r²SCAN+rVV10", "program": "dft", "energy_above_hull_meV_per_atom": 28, "magnetic_order": "none"}, "run_times": {"this_property": ["r²SCAN+rVV10 single point with band energies (8 atoms, 45 k-points, bands at 51 k-points): 40 s on 4 vCPUs (Intel Xeon).", "r²SCAN+rVV10 single point with band energies, 5 runs (8 atoms, 45 k-points): from 13 s (bands at 140 k-points) to 35 s (bands at 269 k-points) on 16 vCPUs, summing to 1.9 min.", "BoltzTraP2, band interpolation and Boltzmann transport (8 atoms, 4 bands, 547 irreducible k-points): 18 s on 4 vCPUs (Intel Xeon).", "Together these used 34 vCPU-minutes."]}}